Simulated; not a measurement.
{"formula": "Sr2NdSbO6", "space_group": "P2_1/c", "property": "large polarons", "method": {"name": "r²SCAN, by Fröhlich's model and Feynman's solution of it, from the band masses, the Born charges and the vibrations at Γ", "program": "our DFT code", "known_error": "In our tests on six simple semiconductors and halides, the electrons' coupling lay within 20% of the value that follows from measurements in five (listed by Devreese, arXiv:cond-mat/0004497) and was half of it in CuCl (whose measured phonon we took from memory), and holes, edges of d or f bands and compounds of Pb, Bi or Po weren't tested; none of those tests used our PAW files with 4f in the core."}, "notes": ["Spin–orbit coupling is left out. Where an edge is made of the levels of Sb, other than s levels, it can change that carrier's mass severalfold, and the other values change with the mass.", "With 4f held in the core, the band edges are those of the other electrons, and the real crystal may have a 4f level between them.", "Masses are in electron masses, at the polar phonons' energy from each band edge, and α is the Fröhlich coupling. The model leaves out short-range forces, which can trap a carrier whatever its α.", "Here k is in the reciprocal vectors of the cell that is given.", "The remaining notes are on the crystal's structure and ground state.", "Nd is calculated as trivalent, with its 4f electrons held in the core, so their moment and levels are left out. Its PAW file is pslibrary's, regenerated with an added f projector that was set by agreement with VASP.", "The gap in r²SCAN is usually too narrow, but the 4f levels that are left out, above all Pr's and Tb's, can really lie inside a wide gap, and make the real one narrower still.", "The ground state's values with spin–orbit coupling are our DFT code's without it, plus the changes that VASP finds in r²SCAN, since our DFT code can't add it with our PAW files that hold 4f electrons in the core."], "caution": "The crystal's structure or ground state is in some doubt; see the notes after the results.", "values": {"electron_frohlich_coupling": 2.44, "electron_polaron_binding_meV": 147, "electron_polaron_mass_m_e": 0.95, "hole_frohlich_coupling": 6.5, "hole_polaron_binding_meV": null, "hole_polaron_mass_m_e": null, "mean_longitudinal_polar_phonon_meV": 58}, "structure": {"cell": {"a": 5.883, "b": 6, "c": 10.21, "beta": 124.8}, "sites": [["Sr", "4e", 0.2612, 0.0418, 0.75], ["Nd", "2a", 0, 0, 0], ["Sb", "2d", 0.5, 0, 0.5], ["O", "4e", 0.1817, 0.0314, 0.2716], ["O", "4e", 0.2735, 0.6894, 0.045], ["O", "4e", 0.3669, 0.2281, 0.0513]], "relaxed_in": "r²SCAN", "starting_structure": "a calculated one from the Open Quantum Materials Database"}, "ground_state": {"method": "r²SCAN", "program": "our DFT code", "energy_above_hull_meV_per_atom": 0, "magnetic_order_without_4f_moments": "none"}, "notes_on_the_results": {"notes": ["ε∞ is 3.78 and ε₀ is 17.3, and 1/ε∞ − 1/ε₀, as a mean over directions, is 0.207. The longitudinal polar modes that screen most lie between 28 and 86 meV. One mean stands for them only roughly.", "Electrons, at Γ: the conductivity mass is 0.58, and α uses ⟨√m⟩² = 0.57. Summed over the polar modes, α is 2.44, and with a mean phonon of 58 meV the length √(ħ/2mω) is 10.7 Å. The polaron is bound by 147 meV, and its mass is 0.95. Another valley at the zone-boundary point k = (0.5, 0.5, −0.5), 0.13 eV further from the gap, is left out.", "Holes, at the zone-boundary point k = (0, 0.5, 0.5): the conductivity mass is 4.5, and α uses ⟨√m⟩² = 4.0, over 2 bands. Summed over the polar modes, α is 6.50, and with a mean phonon of 58 meV the length √(ħ/2mω) is 4.0 Å. The polaron is bound by 433 meV, and its mass is 49. The bands' mixing, which is left out, would make the polaron heavier. By direction and band, the masses run from about 1.3 to 21 or more, so one mass stands for them only roughly. The polaron's binding and mass count as no value, since so strongly coupled a carrier may well trap itself and hop, which a large polaron's model doesn't describe. Many carriers would lie further from the edge than the band was followed, so the conductivity mass and the polaron's mass are rough. Another valley at the zone-boundary point k = (0.5, 0, 0), 0.06 eV further from the gap, is left out.", "Each band within 0.12 eV of an edge is calculated out to 0.4 Å⁻¹ from it, and interpolated smoothly between the calculated directions. The conductivity mass is from the carriers' mean squared speed in those bands, by Boltzmann's weights. Their kT is set to two fifths of the phonons' energy, so that a parabolic band's current would be carried at that energy.", "For the coupling and the range of masses, a band is taken as a parabola in each direction, which understates α and the polaron's mass where it flattens further out. Where it doesn't reach the phonons' energy, the parabola is fitted where it comes nearest to that, and is rough. In the coupling, a split-off band counts by its Boltzmann factor at 300 K, or is left out if it's over 0.04 eV away and flat in some direction. A polaron's mass is the conductivity mass times the factor that Feynman's whole solution gives for the ellipsoid that best fits its band.", "The remaining notes are on the crystal's structure and ground state.", "Learned potentials relaxed some other structures of this formula and put them higher, and DFT didn't calculate them, so one may still be lower."]}, "run_times": {"this_property": ["Our DFT code, r²SCAN DFPT Γ-point phonons, permittivity and Born charges with their ground state (20 atoms, 36 k-points, 144-point k-mesh for the field's response in a reduced basis): 10 min on 16 vCPUs (AMD EPYC).", "Our DFT code, r²SCAN single point with band energies, 2 runs (20 atoms, 36 k-points, bands at 105 k-points): 15 to 17 s each on 16 vCPUs (AMD EPYC).", "Our DFT code, r²SCAN single point with band energies, 6 runs (20 atoms, 36 k-points): from 13 s (bands at 5 k-points) to 17 s (bands at 15 k-points) on 4 vCPUs (AMD EPYC), summing to 91 s.", "Together these used 3.0 vCPU-hours."]}}